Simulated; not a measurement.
{"formula": "C7H13NO2", "space_group": "P-1", "property": "band gap under pressure", "method": {"name": "r²SCAN+rVV10, from cells of slightly less and more volume with the shape and atoms relaxed, at 0 K", "program": "dft", "known_error": "In our tests of r²SCAN on nine mostly stiff crystals without moments, the gap's dE/d ln V was on average 1.0 eV from the measured one and its dE/dP 7 meV per GPa, though a soft crystal's error per GPa can be many times that."}, "notes": ["Its molecules, chains or layers are only weakly bound to one another, so the modulus, and any slope per GPa, is rough.", "The remaining notes are on the crystal's structure and ground state.", "In a crystal of molecules, the gap in r²SCAN+rVV10 was typically 35 to 45% narrower than by G₀W₀ in our tests."], "caution": "Some of these results are doubtful; see the notes after them.", "values": {"gap_slope_with_pressure_meV_per_GPa": -3.8, "gap_slope_with_log_volume_eV": 0.04, "least_direct_gap_slope_with_log_volume_eV": 0.02, "hydrostatic_bulk_modulus_GPa": 10.6}, "structure": {"cell": {"a": 4.99, "b": 6.339, "c": 12.14, "alpha": 95.96, "beta": 102.92, "gamma": 111.12}, "sites": [["C", "2i", -0.0035, 0.3398, 0.2835], ["C", "2i", 0.0836, 0.7763, 0.8437], ["C", "2i", 0.1654, 0.6004, 0.2951], ["C", "2i", 0.1744, 0.244, 0.3693], ["C", "2i", 0.1829, 0.2838, 0.106], ["C", "2i", 0.3555, 0.5445, 0.1256], ["C", "2i", 0.4427, 0.6563, 0.2525], ["H", "2i", 0.0142, 0.6655, 0.2434], ["H", "2i", 0.0918, 0.6898, 0.4572], ["H", "2i", 0.1923, 0.9635, 0.8531], ["H", "2i", 0.1036, 0.2079, 0.0136], ["H", "2i", 0.211, 0.6884, 0.6923], ["H", "2i", 0.2502, 0.722, 0.8937], ["H", "2i", 0.2173, 0.6214, 0.0751], ["H", "2i", 0.3067, 0.9062, 0.4058], ["H", "2i", 0.3307, 0.205, 0.1467], ["H", "2i", 0.4477, 0.7195, 0.4633], ["H", "2i", 0.4061, 0.4081, 0.6953], ["H", "2i", 0.4445, 0.416, 0.9047], ["H", "2i", 0.4411, 0.1561, 0.7335], ["O", "2i", 0.1907, 0.2986, 0.4747], ["O", "2i", 0.2982, 0.1211, 0.3332], ["N", "2i", 0.2578, 0.7348, 0.4151]], "relaxed_in": "r²SCAN+rVV10", "starting_structure": "a measured one from the Crystallography Open Database"}, "ground_state": {"method": "r²SCAN+rVV10", "program": "dft", "energy_above_hull_meV_per_atom": 72, "band_gap_eV": 5.38, "magnetic_order": "none"}, "notes_on_the_results": {"notes": ["With 2% less and more volume (steps of 0.02 in ln V), and the shape and atoms relaxed, the pressure changes by +0.24 and −0.19 GPa, which is a bulk modulus of 10.6 GPa. Each 1% of volume changes a by 0.28%, b by 0.08% and c by 0.18%, and the angles too.", "The r²SCAN+rVV10 gap changes by −2 meV when squeezed and by 0 meV when stretched, so dE/d ln V is 0.04 eV and dE/dP is −3.8 meV per GPa. The two sides differ, so that slope is rough.", "The gap stays direct, so the least direct gap has nearly the same slope.", "A slope of under 1 eV in the volume is within the method's error, so even its sign is unsure.", "The remaining notes are on the crystal's structure and ground state.", "Its volume ends 8% smaller than in the measured structure from which it began. The calculation leaves out thermal and zero-point expansion."]}, "run_times": {"this_property": ["r²SCAN+rVV10 relaxation in a fixed cell, 11 runs (46 atoms, 140 k-points): from 24 s (1 step) to 1.7 min (8 steps) on 16 vCPUs, summing to 9.2 min.", "r²SCAN+rVV10 single point with band energies, 3 runs (46 atoms): from 11 s (30 k-points, bands at 57 k-points) to 20 s (32 k-points, bands at 57 k-points) on 16 vCPUs (Intel Xeon), summing to 43 s.", "Together these used 2.6 vCPU-hours."]}}